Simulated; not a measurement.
{"formula": "KBePO4", "space_group": "Pna2_1", "property": "point defect", "of": {"defect": "Be vacancy"}, "method": {"name": "r²SCAN supercell at one k-point, searched from several starting structures in PBEsol, corrected for its size, and set against HSE06's band edges", "program": "VASP 6.6.1, with our DFT code for the band edges and the permittivity, and pydefect 0.10.1 for the correction"}, "notes": ["Charges from +4 to −2 were calculated, in a supercell of 56 atoms whose images lie 9.7 Å apart. There, at one mean-value k-point, away from Γ, VASP relaxed 45 defect structures with PBEsol, and then, with r²SCAN, the best at each charge that the defect held. A relaxation stops, often at its first step in the second functional, once it is predicted to gain under 4 meV more in the first or 8 meV in the second, and that gain is counted. One that runs out of steps may have up to 50 meV left. The size correction (after Kumagai and Oba) uses a static permittivity of 6.0 to 7.0 by axis.", "Only the nearest neighbours are listed, so longer bonds may be left out.", "The remaining notes are on the crystal's structure and ground state.", "The gap in r²SCAN is typically 20 to 30% too narrow, by our tests."], "caution": "Some of these results are doubtful; see the notes after them.", "values": {"stable_charges": null, "transition_levels": null, "formation_energy_with_fermi_level_at_valence_band_top_eV": null, "formation_energy_with_fermi_level_in_mid_gap_eV": null}, "structure": {"cell": {"a": 8.342, "b": 8.503, "c": 4.93}, "sites": [["K", "4a", 0.0019, 0.2133, 0], ["Be", "4a", 0.1836, 0.4113, 0.5112], ["P", "4a", 0.191, 0.5813, 0.0126], ["O", "4a", 0.009, 0.5914, 0.0126], ["O", "4a", 0.241, 0.2388, 0.6096], ["O", "4a", 0.2474, 0.043, 0.2255], ["O", "4a", 0.2486, 0.4513, 0.2085]], "relaxed_in": "r²SCAN", "starting_structure": "a measured one from the Crystallography Open Database"}, "ground_state": {"method": "r²SCAN", "program": "our DFT code", "energy_above_hull_meV_per_atom": 0, "magnetic_order": "none"}, "notes_on_the_results": {"notes": ["The band edges are HSE06's, by our DFT code, 7.2 eV apart. Aligned by the mean electrostatic potential, HSE06's valence-band top lies 0.86 eV below r²SCAN's, and its conduction-band bottom 0.28 eV above r²SCAN's, whose gap is 6.08 eV with the supercell's settings. Unless it is said below, a deep level stays put while those edges move, so its depth changes by that edge's shift.", "The defect's levels aren't settled, since at a charge of +2 the whole cell rearranged. Started from the same rearrangement, the perfect supercell gains nothing that matters in PBEsol, so the rearrangement is the defect's own, and reaches too far for this cell.", "The study goes on without counting those runs of the defect, so none of the numbers below is settled. As the Fermi level rises through the gap, the defect's charge goes from +2 to 0, then −1, then −2. (+2/0) isn't settled: at a charge of +1, its electron might trap itself in so polar a crystal, and no distortion that would trap it was calculated. Whatever that state's energy, the charges +2 and 0 cross 0.27 eV above the valence-band top and 6.93 eV below the conduction-band bottom. The charge of 0 may not be stable at all, since the state at a charge of +1 may lie lower. (0/−1) isn't settled: it comes out 1.00 eV above the valence-band top and 6.21 eV below the conduction-band bottom, but would move towards the trapped hole's level by as much as that one is too deep. The crossing (0/−2) doesn't depend on that, and lies 2.09 eV above the valence-band top. (−1/−2) lies 3.18 eV above the valence-band top and 4.02 eV below the conduction-band bottom: its hole traps itself on a single O (one with 2 K and 1 P neighbours). That comes from the closed shell's own orbital, counted from the band edge, which avoids the self-interaction that spreads such a carrier. This level moves with that edge, so HSE06's shift is no part of its depth.", "At a charge of −2, its 4 nearest O (at first 1.61 to 1.64 Å away) move by 0.2 to 0.5 Å outwards. At a charge of 0, one O atom nearby moves 1.0 Å, and then has 1 O at 1.49 Å and 1 P at 1.65 Å, while 4 other O atoms move 0.6 to 0.8 Å. At a charge of +2, one O atom nearby moves 1.5 Å, into the empty site, and then has 2 O at 1.39 to 1.54 Å. At a charge of −1 the defect has the trapped hole. 72% of its orbital is on one O, with 20% on another O nearby. The first O's bond to P, of 1.48 Å, lengthens by 0.07 Å, and its 2 bonds to K, of 2.62 to 2.67 Å, lengthen by between 0.02 and 0.21 Å.", "Formation energy, not settled: 1.17 eV with the Fermi level in mid-gap (3.65 eV at the valence-band top and −6.04 eV at the conduction-band bottom), under the conditions of growth that favour the defect most, with a chemical potential, counted from the element at 0 K, of −5.56 eV for Be, in equilibrium with O₂ gas at 1000 K and 1 bar and solid KPO₃ from the Materials Project. Under the conditions that favour it least, it costs 3.46 eV more. Where the energy is below zero, the defect would form until it had moved the Fermi level.", "At a charge of −1 the defect can capture an electron from the conduction-band bottom, which frees 4.02 eV. Its luminescence isn't settled, since its levels aren't, so these numbers are only for information. The atoms then move, by 3.0 amu^½ Å in mass-weighted distance, and give 1.63 eV to phonons, so the emission peaks at 2.40 eV. Of that relaxation, 0.53 eV is the correction for the cell's size, mostly for the ions' polarisation beyond it. The motion and its forces are only those within the cell. By the forces that set off that motion, the phonons' mean energy is 90 meV, and so the Huang–Rhys factor is 18. That makes the band 0.90 eV wide at half its height in the cold, and 0.93 eV at 300 K. The two states' parabolas cross 0.88 eV up, which is the classical barrier to capture without light. Any error in HSE06's gap passes into these energies.", "At a charge of +4, +3, +2, +1 and 0 at least one starting structure didn't settle, or rearranged the whole cell, and is left out. At a charge of 0 or above, the vacancy's holes can bond the anions around it in many ways. So further starting structures brought those anions together, or moved one towards the empty site. The most promising new structures, if any, were also relaxed in r²SCAN, and count where it finds them clearly lower. A still lower one isn't ruled out.", "These further numbers aren't settled. Another state at a charge of +2 isn't counted, since the whole cell rearranged. A state at a charge of +1 isn't counted, since this method can't put a further, loosely held hole on the same footing as the trapped first one. If they are counted, then by r²SCAN's own states, at +4, +2, +1, 0, −1 and −2, without the trapped one, (+2/+1) lies 0.61 eV above the valence-band top, and (+1/0) lies 1.16 eV above the valence-band top."], "on_the_method": {"known_error": "This sort of defect wasn't checked systematically, but donors' levels deeper than 0.1 eV were 0.4 eV from measured ones on average, and anion vacancies' 0.6 eV; formation energies were 0.5 eV off for Schottky and Frenkel pairs, nearly all in halides, and a like calculation of neutral oxygen vacancies was 0.8 eV off."}}, "run_times": {"this_property": ["Our DFT code, r²SCAN single point (28 atoms, 24 k-points): 12 s on 4 vCPUs (AMD EPYC).", "Our DFT code, HSE06 single point (28 atoms, 16 k-points): 62 s on 16 vCPUs (AMD EPYC).", "Our DFT code, r²SCAN single point with band energies (28 atoms, 54 k-points, bands at 4 k-points): 21 s on 4 vCPUs (AMD EPYC).", "Our DFT code, r²SCAN DFPT Γ-point phonons, permittivity and Born charges with their ground state (28 atoms, 24 k-points, further k-points of its own for the field's response): 67 s on 16 vCPUs (AMD EPYC).", "pydefect, finite-size charge corrections, 47 runs: 2 to 3 s each on 4 vCPUs, summing to 97 s.", "Its runs, timed or not, include those on the perfect crystal, and any on an element, but not those behind its hull of competing phases."]}}